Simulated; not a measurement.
{"material": "amorphous SiO₂/largely crystalline HfO₂ with an oxide layer of 50% Ba and 50% Tl, at 10.9×10¹⁴ cations/cm²", "family": "thinner and thicker dipole layers between amorphous silica and largely crystalline hafnia", "design": {"dopant": "Tl", "codopant": "Ba", "share": 50, "cations": 12}, "added_cations_1e14_per_cm2": {"Ba": 5.44, "Tl": 5.44}, "method": "Learned potentials made this structure. NEP89 quenched the two films, and PET-MAD relaxed them, and then, with every mass set to 25 u, melted the middle of the stack at 5000 K, held it at 3200 K for 4.5 ps, cooled it to 1400 K in 9 ps and then to 100 K, and relaxed it. r²SCAN at 500 eV (PAW, Γ point, dipole correction) then relaxed it for up to 12 steps, towards 0.12 eV/Å. Atoms tagged 0 stayed where the potentials put them, and those tagged 2 moved as one body. The undoped stacks' and crystalline oxides' values were calculated beforehand in the DFT code, with the same PAW files. A threshold shift is the vacuum step of a blank, which is the same stack with a layer of HfO₂, less this stack's. The blank's layer has as many cations as this one. What HSE06 adds to the blank is taken from a blank with eight. No cell was tested for whether bonds still join the silica to the hafnia.", "check_against_measurements": "At this dose the method failed its check. With La, Al and Y, mean shifts from the blank were 0.37 V off, where predicting no shift gives 0.29, though the three came out in the measured order. From the stack with no layer, which wasn't the check's zero, they were 0.20 V off. The measured values were interpolated or scaled from other doses, and the other elements and quantities are unchecked at this one. No measured shift was compared for Ba. No measured shift was compared for Tl.", "limits": "There is no silicon channel, gate metal or fixed charge, and the layer was put at the interface by hand. The potentials have no explicit long-range electrostatics. PET-MAD's energies favour large dipoles more than r²SCAN's do, so it probably exaggerates differences between layers. The slab's free faces can set its gap. The melt's height is fixed by an assumed volume for each oxide, which the added thickness mostly repeats.", "note": "This is one small glass. Its step scatters from glass to glass by 0.6 to 1.2 V, depending on the layer, so only the mean of many is a prediction. A state's shares are as the DFT code divides it among the atoms, and another division would give other shares.", "zero_of_the_shifts": "The blank only adds HfO₂ to HfO₂, which should shift nothing, yet its vacuum step lies 0.41 ± 0.05 V from that of the stack with no layer, for an unknown cause. So the zero of these shifts is unsure by about that much, and those from the blank were mostly more negative than the measured ones.", "threshold_shift_of_all_cells_V": {"mean": -1.543, "standard_error": 0.081, "cells": 124, "mean_from_the_stack_with_no_layer": -1.138}, "r2SCAN": {"vacuum_step_hafnia_less_silica_eV": 1.346, "slab_gap_eV": 2.715, "highest_filled_state_shares": {"Si": 0.0, "O": 0.73, "Hf": 0.03, "Ba": 0.02, "Tl": 0.22}, "lowest_empty_state_shares": {"Si": 0.26, "O": 0.7, "Hf": 0.0, "Ba": 0.02, "Tl": 0.02}, "threshold_shift_V": -3.108, "largest_force_left_eV_per_angstrom": 0.213, "dopants": {"Ba": {"effective_coordination_number": 4.96, "oxygen_bond_angstrom": 2.667, "share_of_its_oxygens_on_Si": 0.48, "share_of_its_oxygens_on_Hf": 0.48}, "Tl": {"effective_coordination_number": 3.47, "oxygen_bond_angstrom": 2.517, "share_of_its_oxygens_on_Si": 0.4, "share_of_its_oxygens_on_Hf": 0.55}}, "Si_O_Si_bridges": 45, "oxygens_on_one_Si": 6, "O_O_bonds": 0}, "structure_from_the_learned_potentials": {"cell_angstrom": [10.5, 10.5, 31.0], "elements": "Si O O Si O O O O O O O O O O Si O O O O Si O Si O Si O O O Si O O Si O Si Si O O O O O Si O O Si Si Si Si Si O O O O O O Si Si O O O Si Si Si Si O O O O O O Si Si O O O O Hf O O Hf Hf O O Hf O O O O O Hf Hf O O Hf Hf O O Hf O O O O O Hf O O O Hf Hf Hf O O Hf O O O Hf O O O O O O O O Hf O Hf Hf Hf Hf O O O O O O O O Hf Hf Hf Hf O O O Ba Ba O O Tl Tl Tl O Ba Tl Tl O Ba O O O Ba Tl O Ba O", "tags": "100111110011010010000000101011011001100100010100000110010011110011111001221221222221111112221121211121212221121212221122112211212111221212221111111111111111111111111", "positions_angstrom": [[5.513, 5.274, 11.771], [6.033, 1.217, 6.441], [3.886, 8.082, 8.757], [3.843, 4.104, 13.789], [1.324, 1.235, 12.083], [3.341, 7.706, 11.949], [10.317, 0.219, 10.068], [8.711, 4.039, 12.306], [4.447, 2.524, 8.167], [1.002, 2.716, 5.404], [3.15, 3.048, 12.697], [6.636, 4.648, 10.817], [8.086, 0.843, 8.126], [1.396, 7.725, 9.82], [3.244, 1.565, 8.697], [6.092, 9.52, 7.973], [3.01, 5.536, 13.631], [9.304, 9.105, 8.175], [6.905, 5.936, 6.169], [1.547, 9.244, 6.008], [5.449, 5.414, 8.42], [9.769, 4.477, 8.636], [0.288, 3.91, 7.536], [2.596, 6.413, 6.131], [6.636, 0.46, 12.732], [10.462, 9.365, 5.728], [7.858, 10.116, 10.4], [6.982, 0.121, 7.143], [3.877, 3.531, 15.234], [5.385, 4.542, 13.222], [2.14, 1.703, 6.019], [7.274, 2.142, 10.933], [4.869, 8.207, 11.847], [4.805, 9.402, 8.944], [7.857, 9.764, 6.075], [8.826, 3.583, 9.576], [3.946, 5.332, 11.258], [8.753, 5.523, 7.946], [1.642, 5.239, 5.533], [2.847, 1.7, 11.844], [5.622, 3.816, 6.268], [9.032, 7.354, 6.112], [8.516, 5.862, 6.382], [7.737, 0.763, 11.612], [4.952, 2.414, 6.617], [0.086, 0.155, 11.781], [9.152, 8.893, 6.54], [4.192, 6.049, 6.111], [2.104, 0.169, 5.467], [2.278, 7.878, 5.426], [9.487, 4.816, 5.521], [2.991, 1.91, 10.24], [9.415, 7.197, 10.867], [5.515, 5.344, 6.784], [2.284, 7.912, 8.508], [5.245, 9.124, 10.516], [2.138, 6.531, 7.686], [2.01, 1.713, 7.655], [8.975, 10.384, 9.203], [2.815, 6.186, 12.158], [0.341, 6.658, 10.538], [7.968, 3.617, 10.997], [3.814, 0.082, 8.535], [1.738, 9.137, 7.611], [0.264, 5.34, 9.571], [9.19, 0.884, 12.307], [5.873, 6.892, 11.846], [3.93, 0.609, 12.377], [5.181, 0.11, 13.346], [0.465, 4.179, 5.946], [3.65, 2.209, 5.669], [5.165, 8.983, 13.208], [7.262, 10.149, 25.53], [2.014, 3.138, 25.547], [6.65, 8.385, 21.23], [2.015, 10.143, 25.535], [4.458, 6.635, 25.596], [2.928, 8.467, 21.59], [5.887, 3.138, 24.056], [9.702, 3.142, 25.593], [7.262, 3.145, 25.523], [0.642, 10.143, 24.063], [9.704, 6.645, 25.587], [0.765, 6.848, 21.977], [8.49, 7.142, 21.496], [5.958, 10.262, 21.906], [5.732, 3.149, 21.958], [8.67, 1.034, 20.433], [8.263, 5.134, 21.389], [2.014, 6.645, 25.546], [4.458, 3.133, 25.591], [0.644, 3.144, 24.072], [4.608, 4.841, 21.485], [0.088, 1.113, 19.977], [10.027, 4.893, 23.778], [1.119, 9.095, 18.066], [2.05, 8.391, 23.583], [3.153, 3.499, 21.536], [6.928, 8.441, 19.278], [8.032, 7.874, 16.503], [7.299, 8.392, 23.578], [10.098, 8.346, 21.179], [10.025, 8.394, 23.772], [4.617, 8.375, 20.57], [2.054, 4.895, 23.59], [8.557, 8.393, 25.16], [3.306, 1.386, 25.169], [1.633, 1.281, 21.399], [2.412, 10.391, 17.403], [7.3, 4.901, 23.574], [4.756, 1.348, 21.364], [4.457, 10.135, 25.594], [9.832, 8.207, 19.137], [9.703, 10.143, 25.586], [8.553, 1.393, 25.157], [7.297, 1.394, 23.572], [0.68, 9.983, 21.972], [5.984, 6.454, 21.944], [10.026, 1.396, 23.773], [4.771, 1.386, 23.772], [3.184, 6.266, 21.362], [8.098, 2.941, 20.603], [4.776, 4.889, 23.781], [3.306, 8.385, 25.169], [3.1, 1.398, 20.046], [6.628, 3.462, 19.188], [8.554, 4.893, 25.161], [8.348, 9.019, 18.022], [5.888, 10.139, 24.061], [7.472, 5.264, 19.634], [1.77, 8.539, 19.975], [3.289, 10.42, 21.938], [2.05, 1.398, 23.584], [4.774, 8.387, 23.778], [1.811, 4.93, 19.32], [7.264, 6.644, 25.54], [8.193, 0.57, 18.579], [0.645, 6.644, 24.069], [5.893, 6.639, 24.066], [3.309, 4.886, 25.174], [1.469, 4.881, 21.286], [8.504, 9.704, 21.219], [10.022, 4.996, 20.663], [5.778, 1.629, 19.667], [3.586, 6.687, 18.664], [7.112, 5.606, 15.614], [1.266, 6.083, 11.799], [0.708, 3.025, 21.977], [4.833, 10.205, 18.31], [10.198, 1.684, 17.545], [10.354, 3.81, 13.994], [4.988, 0.607, 14.828], [7.349, 7.139, 9.556], [3.134, 4.603, 9.032], [3.05, 3.066, 18.369], [1.442, 7.458, 17.13], [10.27, 7.894, 14.792], [9.476, 5.505, 15.322], [4.909, 4.526, 19.508], [0.355, 9.34, 12.585], [10.089, 5.581, 18.107], [7.169, 1.607, 15.799], [7.048, 3.514, 17.296], [2.598, 1.273, 15.357], [10.068, 9.826, 16.979]]}, "structure_after_r2SCAN": {"cell_angstrom": [10.5, 10.5, 31.0], "elements": "Si O O Si O O O O O O O O O O Si O O O O Si O Si O Si O O O Si O O Si O Si Si O O O O O Si O O Si Si Si Si Si O O O O O O Si Si O O O Si Si Si Si O O O O O O Si Si O O O O Hf O O Hf Hf O O Hf O O O O O Hf Hf O O Hf Hf O O Hf O O O O O Hf O O O Hf Hf Hf O O Hf O O O Hf O O O O O O O O Hf O Hf Hf Hf Hf O O O O O O O O Hf Hf Hf Hf O O O Ba Ba O O Tl Tl Tl O Ba Tl Tl O Ba O O O Ba Tl O Ba O", "tags": "100111110011010010000000101011011001100100010100000110010011110011111001221221222221111112221121211121212221121212221122112211212111221212221111111111111111111111111", "positions_angstrom": [[5.51, 5.269, 11.638], [6.033, 1.217, 6.441], [3.886, 8.082, 8.757], [3.893, 4.104, 13.698], [1.346, 1.214, 12.077], [3.345, 7.728, 11.882], [10.324, 0.306, 10.002], [8.742, 4.084, 12.172], [4.447, 2.524, 8.167], [1.002, 2.716, 5.404], [3.137, 3.056, 12.657], [6.641, 4.657, 10.692], [8.086, 0.843, 8.126], [1.382, 7.721, 9.801], [3.244, 1.565, 8.697], [6.092, 9.52, 7.973], [3.104, 5.564, 13.565], [9.304, 9.105, 8.175], [6.905, 5.936, 6.169], [1.547, 9.244, 6.008], [5.449, 5.414, 8.42], [9.769, 4.477, 8.636], [0.288, 3.91, 7.536], [2.596, 6.413, 6.131], [6.652, 0.436, 12.729], [10.462, 9.365, 5.728], [7.884, 10.12, 10.399], [6.982, 0.121, 7.143], [4.028, 3.598, 15.154], [5.399, 4.481, 13.046], [2.14, 1.703, 6.019], [7.249, 2.142, 10.911], [4.878, 8.217, 11.821], [4.805, 9.402, 8.944], [7.857, 9.764, 6.075], [8.824, 3.526, 9.499], [3.929, 5.364, 11.151], [8.753, 5.523, 7.946], [1.642, 5.239, 5.533], [2.857, 1.693, 11.822], [5.622, 3.816, 6.268], [9.032, 7.354, 6.112], [8.516, 5.862, 6.382], [7.738, 0.778, 11.613], [4.952, 2.414, 6.617], [0.085, 0.187, 11.716], [9.152, 8.893, 6.54], [4.192, 6.049, 6.111], [2.104, 0.169, 5.467], [2.278, 7.878, 5.426], [9.487, 4.816, 5.521], [2.956, 1.947, 10.213], [9.4, 7.199, 10.835], [5.515, 5.344, 6.784], [2.284, 7.912, 8.508], [5.272, 9.13, 10.494], [2.138, 6.531, 7.686], [2.01, 1.713, 7.655], [8.98, 10.4, 9.197], [2.828, 6.209, 12.111], [0.336, 6.664, 10.544], [7.958, 3.613, 10.923], [3.814, 0.082, 8.535], [1.738, 9.137, 7.611], [0.259, 5.338, 9.576], [9.206, 0.926, 12.262], [5.863, 6.885, 11.783], [3.993, 0.619, 12.251], [5.172, 0.117, 13.329], [0.465, 4.179, 5.946], [3.65, 2.209, 5.669], [5.178, 8.98, 13.176], [6.516, 10.657, 25.221], [1.268, 3.646, 25.239], [5.904, 8.887, 20.96], [1.268, 10.65, 25.226], [3.711, 7.143, 25.288], [2.166, 8.962, 21.29], [5.14, 3.646, 23.747], [8.955, 3.65, 25.285], [6.515, 3.653, 25.215], [-0.105, 10.651, 23.755], [8.957, 7.153, 25.278], [0.053, 7.359, 21.67], [7.751, 7.629, 21.248], [5.187, 10.747, 21.612], [5.072, 3.683, 21.625], [7.868, 1.454, 19.932], [7.554, 5.627, 21.218], [1.268, 7.153, 25.237], [3.711, 3.641, 25.282], [-0.103, 3.652, 23.764], [3.9, 5.354, 21.18], [-0.669, 1.526, 19.616], [9.28, 5.401, 23.469], [0.334, 9.413, 17.771], [1.304, 8.898, 23.275], [2.488, 3.99, 21.32], [6.169, 8.905, 18.984], [7.339, 8.041, 16.261], [6.552, 8.9, 23.27], [9.347, 8.827, 20.896], [9.279, 8.902, 23.463], [3.866, 8.891, 20.245], [1.307, 5.403, 23.282], [7.81, 8.901, 24.852], [2.56, 1.893, 24.86], [0.876, 1.76, 21.062], [1.434, 10.915, 17.17], [6.554, 5.408, 23.266], [4.005, 1.888, 21.094], [3.711, 10.643, 25.285], [9.088, 8.571, 18.846], [8.957, 10.651, 25.278], [7.807, 1.901, 24.849], [6.551, 1.902, 23.263], [-0.044, 10.452, 21.653], [5.216, 6.991, 21.66], [9.279, 1.904, 23.465], [4.024, 1.894, 23.464], [2.46, 6.758, 21.022], [7.466, 3.377, 20.275], [4.029, 5.397, 23.472], [2.56, 8.893, 24.861], [2.389, 1.974, 19.743], [5.936, 3.943, 19.016], [7.807, 5.401, 24.852], [7.619, 9.327, 17.68], [5.142, 10.647, 23.752], [6.655, 5.753, 19.526], [1.042, 8.986, 19.654], [2.532, 10.93, 21.594], [1.304, 1.906, 23.275], [4.028, 8.895, 23.47], [1.089, 5.346, 19.041], [6.517, 7.152, 25.231], [7.424, 0.898, 18.093], [-0.102, 7.152, 23.76], [5.146, 7.147, 23.758], [2.563, 5.394, 24.865], [0.76, 5.366, 21.008], [7.758, 10.198, 20.868], [9.297, 5.505, 20.434], [5.184, 2.027, 19.454], [2.915, 7.142, 18.366], [6.54, 5.805, 15.404], [1.278, 6.093, 11.778], [-0.007, 3.508, 21.651], [4.194, 10.577, 18.257], [9.962, 1.968, 17.173], [10.142, 4.096, 14.102], [4.864, 0.593, 14.781], [7.366, 7.177, 9.553], [3.097, 4.592, 9.002], [2.342, 3.588, 18.035], [0.802, 7.846, 16.784], [9.644, 8.154, 14.622], [8.957, 5.732, 15.097], [4.142, 4.949, 19.187], [0.296, 9.307, 12.403], [9.295, 5.846, 17.905], [6.949, 2.07, 15.801], [6.67, 4.024, 17.225], [2.518, 1.431, 15.273], [9.301, 10.056, 16.614]]}, "run_times": ["melt and quench of 2 cells with the learned potential PET-MAD, 64 runs (165 atoms): 3,746 to 5,618 s each on 4 vCPUs (AMD EPYC).", "r²SCAN relaxation, 124 runs (165 atoms): 135 to 843 s each on 16 vCPUs (AMD EPYC, Intel Xeon).", "HSE06 single point, 4 runs (165 atoms): 507 to 550 s each on 16 vCPUs (AMD EPYC)."]}